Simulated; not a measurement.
{"formula": "GdMnO3", "space_group": "Pnma", "property": "relaxed structure and ground state", "method": {"name": "AM05", "program": "VASP 6.6.1", "in_general": "The crystal is relaxed with density functional theory in VASP, a plane-wave PAW code, using AM05, a GGA functional, with spin. DFT starts from a learned potential's guess (PET-MAD or PET-OMat) where that lies near the starting structure, and from the starting structure too where the guess goes far. A few collinear magnetic orders are tried wherever a moment survives, and the relaxation keeps the starting symmetry unless such an order lowers it. All this is at 0 K, for perfectly ordered crystals, without zero-point energy, spin–orbit coupling, a Hubbard U or long-range dispersion forces. VASP gives the energies, forces and stresses, and our own optimiser moves the atoms and the cell, with the stress corrected for the finite cutoff.", "caveats": ["The ground state's runs didn't search the filling of the open d or f shell, so a state of lower energy, perhaps with a gap, may have been missed."]}, "structure": {"cell": {"a": 5.624, "b": 7.546, "c": 5.276}, "sites": [["Gd", "4c", 0.0714, 0.25, 0.482], ["Mn", "4a", 0, 0, 0], ["O", "4c", 0.4713, 0.25, 0.5993], ["O", "8d", 0.1941, 0.551, 0.7007]], "relaxed_in": "AM05", "starting_structure": "a measured one from the Crystallography Open Database", "before_relaxation": {"space_group": "Pnma", "cell": {"a": 5.866, "b": 7.431, "c": 5.318}, "sites": [["Gd", "4c", 0.0807, 0.25, 0.4834], ["Mn", "4a", 0, 0, 0], ["O", "4c", 0.471, 0.25, 0.603], ["O", "8d", 0.1754, 0.5508, 0.7057]]}}, "values": {"volume_Å3_per_atom": 11.2, "density_g_per_cm3": 7.72, "band_gap_eV": 0.0, "magnetic_order": "ferrimagnetic", "net_spin_moment_μB_per_formula_unit": 3.0, "largest_atomic_spin_moment_μB": 6.75}, "measured": ["Measured at an unlisted temperature: a = 5.866 Å, b = 7.431 Å and c = 5.318 Å (Mori et al., Materials Letters 54, 238, 2002; COD 1531806). The relaxed volume is 3.4% smaller. In the measured cell, the relaxed fractional coordinates put every atom within 0.12 Å of its measured place."], "notes_on_the_results": {"notes": ["Relaxed GdMnO₃: space group Pnma, 20 atoms in the primitive cell, 11.20 Å³ per atom, 7.72 g/cm³", "Neighbours: Gd has 8 O at 2.28 to 2.64 Å [1 more O at 3.12 Å]. Mn has 6 O (4 at 1.96 and 2 at 2.06 Å) [MnO₆ octahedron]. O1 has 2 Mn at 1.96 Å (148° apart) and 2 Gd at 2.28 and 2.33 Å. O2 has 2 Mn at 1.96 and 2.06 Å (148° apart) and 3 Gd (1 at 2.33, 1 at 2.49 and 1 at 2.64 Å). The shortest Gd–Mn distance is 3.06 Å, Gd–Gd 3.73 Å and Mn–Mn 3.77 Å.", "Elemental O couldn't be calculated in AM05, so there is no formation energy.", "Magnetism: ferrimagnetic, with a net moment of 3.00 μB per formula unit (μ₀M = 0.625 T). Spins are opposed in all of the Gd–Mn pairs at 3.06 Å and in all at 3.19 Å. The pairs of Mn spins that O bridges at over 140° are Mn–O–Mn at 3.77 Å (148°) and 3.86 Å (148°). The moments within atomic spheres, whose radii are about 0.4 of each atom's shortest bond and so grow with it, are Gd 6.75, Mn −3.19, O1 −0.06, O2 −0.07 μB.", "This is the lowest state found from 42 collinear starts. On the structure relaxed from parallel spins, rougher runs with fewer k-points give the states these energies in meV per Gd or Mn atom, by the share of pairs that are opposed: this order (none of Mn–Mn at 3.79 Å, none at 3.84 Å, none of Gd–Gd at 3.72 Å, none at 3.86 Å and all of Gd–Mn at 3.07 Å), −26; none of Mn–Mn at 3.79 Å, none at 3.84 Å, half of Gd–Gd at 3.72 Å, half at 3.86 Å and 3/4 of Gd–Mn at 3.07 Å, −19.3; none of Mn–Mn at 3.79 Å, none at 3.84 Å, all of Gd–Gd at 3.72 Å, none at 3.86 Å and half of Gd–Mn at 3.07 Å, −13.4; parallel, 0; all of Mn–Mn at 3.79 Å, all at 3.84 Å, all of Gd–Gd at 3.72 Å, all at 3.86 Å and half of Gd–Mn at 3.07 Å, +58. With each relaxed and with the full k-points, this state lies 30 meV per Gd or Mn atom below parallel spins. The list leaves out further states, from −13.3 up.", "Band gap (AM05): none, as the valence and conduction bands overlap, by at least 0.18 eV. The density of states at the Fermi level, averaged over about 0.1 eV, is 0.14 per eV per atom. Its spin polarisation is 83%, in favour of the minority spin. It is on the verge of being a half-metal, and isn't counted as one: the majority spin has a gap of 2.67 eV, with the Fermi level within 0.05 eV of its upper edge."]}, "run_times": {"this_calculation": ["VASP, AM05 single point, 46 runs (spin-polarised): from 3.1 min to 71 min (both of those: 20 atoms, 72 k-points, light settings) on 32 vCPUs, summing to 14 h.", "The learned potential PET-OMat, finite-difference Hessian to precondition DFT's relaxation, 5 runs (20 atoms): 10 to 16 s each on 4 vCPUs, summing to 61 s.", "VASP, AM05 relaxation, 5 runs (20 atoms, spin-polarised): from 17 min (96 k-points, 10 steps) to 32 min (216 k-points, 4 steps) on 32 vCPUs (AMD EPYC), summing to 1.9 h.", "VASP, AM05 single point with band energies (20 atoms, 200 k-points, bands at 603 k-points, spin-polarised): 56 min on 32 vCPUs (Intel Xeon).", "Together these used 530 vCPU-hours."]}}